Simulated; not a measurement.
{"material": "amorphous As₁₃Se₈₇", "family": "infrared chalcogenide glasses", "design": {"base": "Se", "second": "As", "second_percent": 13, "third": null, "third_percent": 0, "fourth": null, "fourth_percent": 0}, "nominal_atomic_percent": {"As": 13.0, "Se": 87.0}, "method": "One cell of this glass, which learned potentials quenched from the melt and DFT then relaxed. One cell's values scatter about the glass's. The melts were cooled under a load, which was chosen to bring six trial glasses near their measured densities. So fast a quench leaves more disorder than a real glass has, and the composition may really crystallise or unmix. VASP then calculated the cells in r²SCAN+rVV10 at one k-point, without spin. A learned potential proposes how the ions follow a strain or a field, and directions in which it slides are pinned. That can leave one cell's modulus a fifth too high. The moduli are Voigt's averages, an upper bound. Neighbours are counted within 0.4 Å of the sum of their covalent radii but not across four-membered rings, and their means are over the atoms. The mean bond length averages each kind of bond's median. The formation energy is from the elements' crystals and molecules, with no correction. The electrons' responses are plain r²SCAN's. The spectrum is of independent electrons on a finer mesh, with the empty bands raised by HSE06's shift. Tauc's line is fitted where α is 100,000 to 400,000 per cm. The index is at 1550 nm, from that spectrum alone. The index leaves out the defects' absorption, below the Tauc gap or under 0.25 eV in r²SCAN. A nearly gapless cell's index can be a fifth from the others'.", "check_against_measurements": {"summary": "Against measurements on chalcogenide films and glasses, this method's mean error, and its root-mean-square error in a change, were: density 3% low and 4% (32 cases, and 1 with no value); Young's modulus 14% low and 20% (32 cases); index 7% high and 11% (18 cases); dielectric constant κ 4% high and 24% (8 cases, and 2 with no value); Tauc gap 22% low and 29% (27 cases). Over amorphous materials of all sorts, they were 1% high and 2% for 50 bond lengths, and 1% high and 13% for 53 coordination numbers. Between like materials the Tauc gap did no better than predicting no change. There were too few cases to judge dielectric constant κ. No formation energy or thermal conductivity was compared.", "properties": {"density": {"bar": "met", "least_change_taken_as_resolved": "10%"}, "Young's modulus": {"bar": "missed, with an error in a change of 20%, against a bar of 13% and 44% for predicting no change", "least_change_taken_as_resolved": "22%"}, "refractive index": {"bar": "missed, with an error in a change of 11%, against a bar of 3.5% and 22% for predicting no change", "least_change_taken_as_resolved": "13%"}, "mean bond length": {"bar": "missed, with an error in a change of 2.7% among films, against a bar of 2% and 22% for predicting no change", "least_change_taken_as_resolved": "4%"}, "mean coordination number": {"bar": "missed, with an error in a change of 13% (15% among films), against a bar of 10% and 69% for predicting no change", "least_change_taken_as_resolved": "17%"}}, "failed": {"Tauc gap, between like materials": "an error in a change of 29%, against a bar of 9% and 24% for predicting no change"}}, "atoms_in_the_cell": {"As": 12, "Se": 85}, "density_g_per_cm3": 4.326, "youngs_modulus_gpa": 14.311, "mean_coordination": 2.144, "mean_bond_length_angstrom": 2.383, "formation_energy_ev_per_atom": 0.062, "static_dielectric_constant": 12.254, "refractive_index": 2.838, "tauc_gap_ev": 1.319, "bulk_modulus_gpa": 12.936, "shear_modulus_gpa": 5.439, "electronic_dielectric_constant": 7.772, "hse06_gap_between_levels_at_gamma_ev": 1.413, "failures": [], "structure_from_the_learned_potential": {"cubic_cell_side_angstrom": 14.351, "positions_angstrom": {"As": [[9.699, 2.532, 11.526], [7.863, 10.598, 1.163], [7.935, 4.359, 1.855], [12.086, 0.604, 7.021], [12.805, 4.476, 4.761], [12.628, 8.176, 13.929], [12.796, 12.685, 1.689], [2.456, 8.359, 7.884], [1.765, 3.763, 12.43], [5.365, 4.594, 11.494], [10.433, 7.43, 3.914], [11.399, 6.541, 7.054]], "Se": [[6.805, 9.143, 13.874], [14.054, 7.347, 3.366], [2.502, 10.379, 6.462], [8.842, 7.623, 2.154], [6.15, 9.351, 4.419], [12.159, 0.588, 4.544], [1.857, 4.576, 5.434], [2.745, 2.387, 9.16], [7.606, 12.453, 13.965], [4.607, 9.571, 0.254], [13.983, 11.369, 11.316], [5.321, 5.998, 8.072], [12.682, 12.703, 7.609], [8.34, 14.166, 1.022], [10.056, 7.69, 8.672], [4.347, 9.178, 9.155], [6.824, 6.479, 10.962], [11.261, 9.662, 12.552], [6.654, 2.873, 9.019], [13.316, 9.557, 7.013], [10.373, 5.805, 11.746], [1.352, 4.218, 8.672], [1.759, 0.9, 10.738], [5.002, 3.656, 3.971], [13.904, 3.356, 13.306], [9.654, 9.268, 5.348], [5.157, 3.695, 7.405], [3.779, 9.271, 11.435], [11.508, 6.022, 13.745], [5.93, 13.138, 9.59], [12.945, 3.583, 11.154], [12.457, 9.722, 10.481], [14.28, 7.507, 10.523], [2.249, 12.509, 13.155], [0.565, 1.501, 1.781], [6.42, 1.201, 12.145], [11.798, 4.315, 7.874], [3.839, 9.134, 3.734], [12.099, 4.229, 2.487], [0.562, 13.385, 8.266], [9.652, 12.262, 7.251], [2.836, 0.922, 2.03], [0.372, 7.988, 12.827], [9.086, 2.564, 3.091], [0.208, 2.849, 5.108], [12.191, 8.79, 2.942], [4.114, 11.534, 12.164], [2.799, 0.674, 5.652], [7.619, 2.032, 4.843], [6.218, 0.348, 3.958], [3.59, 13.539, 7.188], [5.931, 14.08, 7.448], [10.128, 9.94, 0.948], [14.313, 10.808, 1.306], [0.49, 9.933, 5.309], [4.16, 7.857, 1.827], [1.127, 11.51, 9.568], [7.01, 11.063, 9.375], [13.638, 7.251, 7.544], [4.346, 6.074, 13.136], [7.525, 5.985, 3.503], [13.506, 13.072, 3.939], [3.997, 7.084, 6.478], [2.119, 11.65, 1.038], [8.787, 3.524, 8.497], [6.343, 11.359, 5.535], [1.966, 6.113, 9.935], [9.307, 11.513, 9.454], [10.9, 3.437, 5.84], [11.793, 1.596, 10.722], [8.559, 0.457, 11.321], [13.956, 14.344, 0.291], [8.453, 8.089, 6.969], [2.928, 13.646, 3.662], [7.504, 12.744, 3.957], [8.337, 6.688, 12.71], [2.836, 1.638, 12.711], [2.956, 4.846, 3.408], [10.349, 2.533, 13.96], [13.876, 5.678, 1.747], [10.531, 0.316, 0.298], [6.815, 3.344, 12.99], [2.802, 4.752, 14.345], [9.729, 0.26, 7.484], [5.74, 3.334, 1.776]]}}, "structure_relaxed_by_dft": {"cubic_cell_side_angstrom": 14.296, "positions_angstrom": {"As": [[10.282, 2.64, 11.617], [7.484, 10.657, 0.976], [8.284, 4.477, 2.344], [11.915, 0.378, 6.924], [12.66, 4.31, 4.862], [12.467, 8.009, 13.957], [12.822, 12.342, 1.834], [2.472, 8.355, 7.821], [1.878, 3.759, 12.482], [5.624, 4.586, 11.383], [10.102, 7.306, 3.804], [11.266, 6.485, 6.843]], "Se": [[6.577, 9.031, 13.749], [13.865, 7.221, 3.365], [2.447, 10.333, 6.432], [8.833, 7.78, 1.821], [5.987, 9.229, 4.462], [12.172, 0.434, 4.452], [1.811, 4.487, 5.355], [2.308, 2.296, 8.811], [7.671, 12.496, 13.72], [4.414, 9.414, 0.309], [14.063, 11.317, 11.406], [4.368, 5.318, 8.261], [12.562, 12.473, 7.645], [8.381, 14.018, 1.097], [10.185, 8.029, 8.34], [4.361, 9.138, 9.124], [6.796, 6.443, 10.184], [11.27, 9.742, 12.681], [7.225, 3.107, 8.545], [13.182, 9.456, 6.937], [10.563, 6.544, 11.138], [0.797, 4.07, 8.515], [1.69, 0.853, 10.589], [4.807, 3.49, 3.789], [14.05, 3.241, 13.523], [9.284, 9.243, 5.07], [5.766, 3.936, 6.876], [3.655, 9.252, 11.355], [11.242, 6.014, 13.296], [5.989, 13.543, 9.822], [13.206, 3.607, 11.346], [12.357, 9.82, 10.579], [14.107, 7.378, 10.475], [2.24, 12.486, 13.133], [0.515, 1.248, 1.887], [7.028, 1.618, 12.525], [11.216, 4.3, 7.984], [3.66, 8.908, 3.819], [11.852, 4.122, 2.608], [0.47, 13.229, 8.234], [9.502, 11.807, 7.402], [2.808, 0.803, 2.082], [0.264, 7.811, 12.78], [9.158, 2.31, 3.332], [0.181, 2.717, 5.043], [12.226, 8.88, 3.082], [4.106, 11.468, 12.164], [2.756, 0.535, 5.657], [7.558, 1.875, 4.99], [6.07, 0.324, 3.993], [3.661, 13.537, 7.291], [5.995, 14.202, 7.593], [9.792, 9.834, 1.101], [0.109, 10.499, 1.468], [0.431, 9.821, 5.243], [4.036, 7.664, 1.881], [1.131, 11.387, 9.541], [6.872, 11.352, 9.835], [13.516, 7.123, 7.388], [4.424, 6.147, 12.789], [7.912, 5.777, 4.236], [13.615, 12.905, 4.01], [3.972, 6.931, 6.519], [2.139, 11.57, 1.043], [8.594, 4.929, 8.986], [6.145, 11.194, 5.657], [1.661, 5.873, 9.805], [9.201, 11.542, 9.723], [10.636, 3.291, 5.819], [12.246, 1.532, 10.791], [8.682, 0.966, 10.952], [13.891, 14.033, 0.361], [8.288, 8.243, 6.919], [3.014, 13.432, 3.69], [7.222, 12.572, 4.029], [8.473, 7.56, 11.557], [3.026, 1.652, 12.361], [2.804, 4.782, 3.256], [10.498, 2.448, 14.043], [13.577, 5.563, 1.719], [10.594, 0.218, 0.467], [7.367, 3.896, 12.876], [3.344, 4.598, 14.205], [9.54, 14.116, 7.057], [6.05, 3.656, 1.809]]}}, "run_times": ["melt and quench on a learned NEP in LAMMPS, and an anneal on PET-MAD-S 1.6, 6 runs (97 to 104 atoms): 634 to 1,070 s each on 4 vCPUs (AMD EPYC, Intel Xeon).", "r²SCAN+rVV10 relaxation in VASP, 6 runs (97 to 104 atoms): 883 to 2,355 s each on 16 vCPUs (AMD EPYC, Intel Xeon).", "r²SCAN response to a field in VASP, 4 runs (97 to 104 atoms): 2,349 to 4,725 s each on 16 vCPUs (AMD EPYC, Intel Xeon).", "r²SCAN+rVV10 force constants in VASP, 4 runs (97 to 104 atoms): 482 to 863 s each on 16 vCPUs (AMD EPYC, Intel Xeon).", "r²SCAN+rVV10 elastic constants in VASP, 6 runs (97 to 104 atoms): 989 to 1,861 s each on 16 vCPUs (AMD EPYC, Intel Xeon).", "HSE06 levels in VASP, 4 runs (97 to 104 atoms): 158 to 245 s each on 16 vCPUs (AMD EPYC).", "r²SCAN optical spectrum in VASP, 4 runs (97 to 104 atoms): 459 to 831 s each on 16 vCPUs (AMD EPYC, Intel Xeon)."]}